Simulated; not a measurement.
{"film": "amorphous In–Ga–Zn oxide (In:Ga:Zn = 1:3:2)", "defect": "one added H", "series": "Added H atoms in amorphous In–Ga–Zn oxide (In:Ga:Zn = 1:3:2), from site to site", "method": "Plane-wave PAW DFT in our DFT code, at the one k-point (¼, ¼, ¼) and at the film's own fixed lattice. r²SCAN found the structures, with the middle of a smooth cutoff at 330 eV in the searches and then at 540 eV. HSE06, DD-PBE0 and HISS are single points at those structures, at 510 eV. DD-PBE0 has 1/ε∞ = 0.294 of exact exchange, by the film's calculated ε∞, and HISS is a double range-separated hybrid. An even number of electrons was relaxed without spin, and then tested for a lower magnetic state in r²SCAN, but in the hybrids only at saddles with a narrow gap. \"HSE06, relaxed\" is no single point, but has each structure converged again in HSE06. At each charge DFT relaxed starting structures about the site, and for a full shell that stayed there a learned potential proposed more. The lowest form at the site was taken, which needn't be the lowest in the cell. Where hops were searched, it then settled, step by step, into any lower minimum that it reaches with its electrons kept, either over less than 0.2 eV or, if that minimum is no hop away, by a way no higher than its lowest hop. Values are for the settled form unless they say otherwise. H was searched throughout one sphere, of radius 3.5 Å about an O, so its forms lie at different places. At +1 it's a hydroxyl. At −1 it was searched as H⁻ on metal, and separately as a hydroxyl beside two electrons that metals trap within 4.2 Å of the H, and a level takes the lower of those in each method unless it says otherwise. That second search mostly began by drawing two metals together as the O between them made way. It had no learned potential, hops or settling, so how fast its form arises is unknown, and charge 0 wasn't started from it. A hop moves an O or H by over 1.5 Å to another site, or changes what an H is bonded to. It keeps any trapped electrons at every minimum and saddle on its way, and in r²SCAN has a barrier back of at least 0.15 eV. Its barrier is r²SCAN's highest saddle over the start, with no zero-point energy or correction for images. Where it has several, those within 0.1 eV of that one were tested too, and some lower ones, as where its prefactor is large. Its rate adds the waiting time over any of them that lengthens the wait by a quarter or more in some method. An untested one may still be the slowest. A rate is along that one way, and counts no time in any minimum but the start. A hop's end may fall further. A single hop may be undone, so these aren't the activation energies of diffusion. Climbing-image nudged elastic bands (NEBs) ran towards the likeliest neighbouring minima. A saddle was sought at each hump, and any that converged was relaxed down both sides, until saddles, or NEBs with no hump, joined the two ends, or a few rounds had run. The lowest hops found are given, with each sort of end in turn. Rates are from harmonic transition-state theory with quantum modes and no thermal expansion, times Skodje and Truhlar's tunnelling factor for a parabolic barrier. A prefactor is one saddle's rate divided by exp(−barrier/kT), so it includes the zero-point energy, which the barrier leaves out. Every method's rate has r²SCAN's prefactor, in which any other mode within 15 cm⁻¹ of zero counts as 15. The modes are the whole cell's, at the lower cutoff. Structures and charges are r²SCAN's. In, Ga and Zn count as bonded to O within 2.65, 2.35 and 2.5 Å, and to H within 2.45, 2.2 and 2.25. A bond to O is broken or made if it passes that by 0.15 Å on both sides. Coordinates are in Å from the O, the vacant site, the H or the middle of two H.", "film's_making": "The film is modelled by 8 cubic, periodic and stoichiometric cells of 168 atoms, with no surface and no hydrogen of their own. A learned potential cooled each from a melt, at 10 K/ps from 1,900 to 700 K, at no pressure. r²SCAN relaxed the cells to zero pressure, though a cube keeps a shear stress of about 1 GPa, and aged them: it put a vacancy (neutral, and +2) or a proton at each O, or a hydride beside each metal atom, relaxed, undid that and relaxed again, and kept any form that was over 0.04 eV lower with no O–O or metal–metal bond. A wider search can still find lower ones. A sputtered or ALD film isn't made so, and its structure may differ.", "known_errors": "At 34 sites r²SCAN's search was repeated with twice the effort and another seed. Of their 50 lowest barriers, 37 stayed within 0.05 eV. The rest moved by a median of 24%, and three several-fold, mostly as the defect began in another form. At the full cutoff and with opposite finite differences, 12 hops' r²SCAN prefactors moved by 0.08 of a decade (root mean square; 20%), but the harmonic approximation itself wasn't tested. Converged again in cells eight times as large, in r²SCAN at the lower cutoff, 61 barriers moved by 0.10 eV (root mean square; 12% of their mean), and most where the defect rearranges the film widely. Nine more had saddles whose filled level lay over r²SCAN's conduction edge or within 0.3 eV of it, and at least four of those ionised. Even with their electrons kept at the defect, the nine fell by 25% on average (17% in HSE06 at those structures), and two by over 75%. At the same structures, 31 r²SCAN barriers differed in VASP by 0.05 eV (root mean square; 6%). Against the RPA at the same structures, 36 barriers of defects with H were on average 12% lower in r²SCAN, and 7 to 8% in HSE06 and DD-PBE0, while HISS's scattered by 12%. For 24 of bare vacancies, the root mean square difference was 5% in HSE06 and DD-PBE0, 10% in r²SCAN and 14% in HISS. ", "lab_check": "We found no measurement of single hops in a film, or of H⁻'s, so only H⁺'s long-range diffusion was tested. For H⁺ in crystalline In₂O₃, HSE06's diffusivity at 450 °C was 6 times the measured one, within our bar of 30 times, but its activation energy was 44% (0.21 eV) too high, which misses our bar of 25%. In amorphous InGaZnO₄, HSE06's diffusivity (a geometric mean of eight cells) was off from four measured ones by a factor of 12 (from the logarithms' root mean square), within the bar of 30, being about 12 times too low at 100 °C and 19 times too high at 400. Its activation energy was 54% (0.44 eV) over the slope through those four, which misses the bar of 25%, and the other methods' were 46 to 68% over. The search was widened after the first comparison, in which HSE06 had a factor of 14 and 61%. The four are from one study, by way of a later paper's figure, of films rich in H whose ratio we took to be 1:1:1, and don't lie on one line: deuterium's slope up to 200 °C is 0.89 eV, and H's from 300 °C is 1.29. In crystalline ZnO, where we set no bar as measured slopes disagree, HSE06's diffusivity at 300 °C was about 85 times two measured ones, which traps may lower. Models of films' anneals and transistors' drift that were built on like calculations have missed their tests against measurements.", "cell": {"atoms": "In12 Ga36 Zn24 O96", "side_Å": 12.93, "film's_density_g/cm³": 5.48}, "site": "cell 7, site 155, an O that was chosen at random, apart from its cell's others", "charges": [{"charge": "+1", "start": {"hydrogen_is": "a hydroxyl", "hydrogen": [{"nearest_O_Å": 0.975, "next_O_Å": 1.85, "between_those_O_Å": 2.78, "nearest_O's_metals": "Zn at 2.03 Å (4 O), In at 2.22 Å (5 O), Ga at 2.27 Å (5 O)", "Bader_charge_e": 0.58}]}, "search": "15 relaxations at neighbouring places, 32 NEBs and 46 saddles", "hops": [{"hop": "the proton moves to another O", "saddles_on_the_way": 5, "H_moves_Å": [1.77], "film's_change": {"furthest_move": "O by 0.90 Å", "move_over_0.5_Å": "4 O and 1 In", "bonds_broken": "2 In–O and 1 Zn–O", "bonds_made": "1 In–O, 1 Ga–O and 1 Zn–O"}, "saddle": {"its_unstable_mode_moves_most": "H", "hydrogen": [{"nearest_O_Å": 1.195, "next_O_Å": 1.2, "between_those_O_Å": 2.39, "nearest_O's_metals": "Ga at 1.81 Å (4 O), Zn at 1.94 Å (4 O)", "Bader_charge_e": 0.62}], "atoms_within_3.5_Å_of_the_moving_H_xyz": "H 0.00 0.00 0.00; O 0.97 -0.68 -0.12; O -1.04 0.56 0.24; Zn -1.15 -1.24 1.08; Zn 1.79 0.94 -0.81; In -1.56 1.59 -1.52; O 0.52 1.84 -1.99; O 1.79 1.98 0.93; Ga 1.44 -2.35 -0.66; Zn -1.24 1.91 1.74; O -0.11 0.84 2.94; O -0.37 -1.83 2.79; Ga 1.67 1.35 2.68", "imaginary_wavenumber_cm⁻¹": 573}, "end": {"hydrogen_is": "a hydroxyl", "hydrogen": [{"nearest_O_Å": 0.97, "next_O_Å": 2.66, "between_those_O_Å": 2.79, "nearest_O's_metals": "Ga at 1.90 Å (4 O), Zn at 2.08 Å (4 O), Zn at 2.25 Å (5 O)", "Bader_charge_e": 0.58}]}, "end_over_the_start_eV": {"r²SCAN": 0.36, "HSE06": 0.33, "DD-PBE0": 0.31, "HISS": 0.28, "HSE06, relaxed": 0.32}, "barrier_eV": {"r²SCAN": 0.58, "HSE06": 0.55, "DD-PBE0": 0.54, "HISS": 0.49, "HSE06, relaxed": 0.55}, "barrier's_range_across_methods": {"eV": 0.08, "percent_of_their_mean": 16}, "zero-point_change_eV": -0.09, "other_saddles_that_slow_it": [{"over_r²SCAN's_highest_eV": {"r²SCAN": -0.06, "HSE06": -0.07, "DD-PBE0": -0.08, "HISS": -0.09}, "imaginary_wavenumber_cm⁻¹": 115, "zero-point_change_eV": 0.02, "prefactor_THz": {"100 °C": 1.3, "250 °C": 1.4, "400 °C": 1.4}}], "rates": {"100 °C": {"prefactor_THz": 26.0, "log10_of_the_rate_per_second": {"r²SCAN": 5.0, "HSE06": 5.5, "DD-PBE0": 5.8, "HISS": 6.4, "HSE06, relaxed": 5.5}, "range_in_decades": 1.5, "H's_rate_over_D's": 1.6}, "250 °C": {"prefactor_THz": 11.0, "log10_of_the_rate_per_second": {"r²SCAN": 7.0, "HSE06": 7.3, "DD-PBE0": 7.5, "HISS": 8.0, "HSE06, relaxed": 7.3}, "range_in_decades": 1.0, "H's_rate_over_D's": 1.5}, "400 °C": {"prefactor_THz": 6.8, "log10_of_the_rate_per_second": {"r²SCAN": 8.1, "HSE06": 8.3, "DD-PBE0": 8.5, "HISS": 8.9, "HSE06, relaxed": 8.4}, "range_in_decades": 0.8, "H's_rate_over_D's": 1.5}}, "notes": ["Its rates, and H's over D's (in r²SCAN), count the other saddle given too, while the barrier and the prefactor beside them are those of r²SCAN's highest alone. A height over it is from single points at both saddles, as the search left them, with spin tested only at a narrow gap. Relaxed HSE06 takes HSE06's."]}, {"hop": "the proton moves to another O", "saddles_on_the_way": 4, "H_moves_Å": [1.72], "film's_change": {"furthest_move": "O by 1.27 Å", "move_over_0.5_Å": "3 O and 1 Zn", "bonds_broken": "2 In–O and 1 Zn–O", "bonds_made": "1 In–O, 1 Ga–O and 1 Zn–O"}, "saddle": {"its_unstable_mode_moves_most": "H", "hydrogen": [{"nearest_O_Å": 1.14, "next_O_Å": 1.32, "between_those_O_Å": 2.39, "nearest_O's_metals": "Ga at 1.86 Å (4 O), In at 2.14 Å (6 O), In at 2.55 Å (6 O)", "Bader_charge_e": 0.62}], "atoms_within_3.5_Å_of_the_moving_H_xyz": "H 0.00 0.00 0.00; O -0.28 -0.03 -1.10; O 0.05 0.60 1.18; In 0.04 2.06 -0.79; Zn 0.95 -0.96 2.28; Ga -1.75 0.41 2.03; Ga 0.11 -1.04 -2.62; In -2.50 -1.22 -0.72; O 2.51 -0.87 1.11; O -2.82 0.38 0.55; O 2.14 1.87 -0.90; Zn 3.14 0.79 0.40; O -1.15 -2.31 -2.06; O -1.11 -1.10 2.96; Zn 0.49 2.04 2.68", "imaginary_wavenumber_cm⁻¹": 771}, "end": {"hydrogen_is": "a hydroxyl", "hydrogen": [{"nearest_O_Å": 0.981, "next_O_Å": 1.98, "between_those_O_Å": 2.93, "nearest_O's_metals": "Ga at 1.83 Å (4 O), In at 2.16 Å (5 O)", "Bader_charge_e": 0.62}]}, "end_over_the_start_eV": {"r²SCAN": 0.24, "HSE06": 0.23, "DD-PBE0": 0.22, "HISS": 0.16, "HSE06, relaxed": 0.22}, "barrier_eV": {"r²SCAN": 0.61, "HSE06": 0.66, "DD-PBE0": 0.69, "HISS": 0.77, "HSE06, relaxed": 0.65}, "barrier's_range_across_methods": {"eV": 0.16, "percent_of_their_mean": 24}, "zero-point_change_eV": -0.14, "rates": {"100 °C": {"prefactor_THz": 1400.0, "log10_of_the_rate_per_second": {"r²SCAN": 7.0, "HSE06": 6.2, "DD-PBE0": 5.8, "HISS": 4.8, "HSE06, relaxed": 6.4}, "range_in_decades": 2.2, "H's_rate_over_D's": 4.1}, "250 °C": {"prefactor_THz": 430.0, "log10_of_the_rate_per_second": {"r²SCAN": 8.8, "HSE06": 8.3, "DD-PBE0": 8.0, "HISS": 7.3, "HSE06, relaxed": 8.4}, "range_in_decades": 1.5, "H's_rate_over_D's": 2.8}, "400 °C": {"prefactor_THz": 230.0, "log10_of_the_rate_per_second": {"r²SCAN": 9.8, "HSE06": 9.4, "DD-PBE0": 9.2, "HISS": 8.6, "HSE06, relaxed": 9.5}, "range_in_decades": 1.2, "H's_rate_over_D's": 2.2}}}, {"hop": "the proton moves to another O", "saddles_on_the_way": 4, "H_moves_Å": [2.45], "film's_change": {"furthest_move": "O by 0.99 Å", "move_over_0.5_Å": "4 O, 1 In and 1 Zn", "bonds_broken": "2 In–O, 1 Ga–O and 2 Zn–O", "bonds_made": "2 In–O, 1 Ga–O and 2 Zn–O"}, "saddle": {"its_unstable_mode_moves_most": "H", "hydrogen": [{"nearest_O_Å": 0.982, "next_O_Å": 1.85, "between_those_O_Å": 2.63, "nearest_O's_metals": "Zn at 1.95 Å (4 O), In at 2.15 Å (5 O), Zn at 2.40 Å (5 O)", "Bader_charge_e": 0.62}], "atoms_within_3.5_Å_of_the_moving_H_xyz": "H 0.00 0.00 0.00; O -0.78 0.18 -0.57; O 0.28 0.01 1.83; Zn -1.01 1.93 0.25; Zn -0.48 -2.17 -0.17; O 1.06 -1.72 -1.25; O 2.15 1.04 -0.13; Zn 1.98 -0.09 -1.80; Ga 2.05 0.50 1.65; In -1.19 0.76 -2.60; O -2.34 -1.87 0.57; Ga -3.05 -0.32 -0.11; O 0.09 -2.69 1.68; Ga -0.75 -1.35 2.80; O 0.87 0.95 -3.02; O -2.97 1.50 0.33; O -1.54 2.67 -1.65", "imaginary_wavenumber_cm⁻¹": 249}, "end": {"hydrogen_is": "a hydroxyl", "hydrogen": [{"nearest_O_Å": 0.992, "next_O_Å": 1.65, "between_those_O_Å": 2.64, "nearest_O's_metals": "Ga at 1.90 Å (4 O), Ga at 2.13 Å (5 O), In at 2.43 Å (6 O)", "Bader_charge_e": 0.61}]}, "end_over_the_start_eV": {"r²SCAN": 0.34, "HSE06": 0.34, "DD-PBE0": 0.33, "HISS": 0.31, "HSE06, relaxed": 0.34}, "barrier_eV": {"r²SCAN": 0.76, "HSE06": 0.78, "DD-PBE0": 0.77, "HISS": 0.71, "HSE06, relaxed": 0.78}, "barrier's_range_across_methods": {"eV": 0.07, "percent_of_their_mean": 9}, "zero-point_change_eV": 0.0, "rates": {"100 °C": {"prefactor_THz": 3.1, "log10_of_the_rate_per_second": {"r²SCAN": 2.2, "HSE06": 2.0, "DD-PBE0": 2.1, "HISS": 2.9, "HSE06, relaxed": 2.0}, "range_in_decades": 0.9, "H's_rate_over_D's": 1.5}, "250 °C": {"prefactor_THz": 3.0, "log10_of_the_rate_per_second": {"r²SCAN": 5.2, "HSE06": 5.0, "DD-PBE0": 5.1, "HISS": 5.6, "HSE06, relaxed": 5.0}, "range_in_decades": 0.6, "H's_rate_over_D's": 1.4}, "400 °C": {"prefactor_THz": 2.9, "log10_of_the_rate_per_second": {"r²SCAN": 6.8, "HSE06": 6.6, "DD-PBE0": 6.7, "HISS": 7.1, "HSE06, relaxed": 6.6}, "range_in_decades": 0.5, "H's_rate_over_D's": 1.3}}}]}, {"charge": "−1", "start": {"hydrogen_is": "H on metal", "hydrogen": [{"nearest_O_Å": 2.704, "its_metals": "In at 1.82 Å (4 O)", "Bader_charge_e": -0.44}]}, "search": "22 relaxations at neighbouring places, 16 NEBs and 23 saddles", "ionising": "It can give electrons to the conduction band, as it becomes a hydroxyl. In r²SCAN the lowest such way found has its top 1.82 eV over the start. That is only an upper bound, and has no rate, since the band lies well over its true edge at this k-point.", "hops": [{"hop": "from H on metal to a hydroxyl", "saddles_on_the_way": 1, "H_moves_Å": [3.4], "film's_change": {"furthest_move": "O by 1.45 Å", "move_over_0.5_Å": "1 O and 1 Zn", "bonds_broken": "1 In–O and 1 Zn–O", "bonds_made": "1 Zn–O"}, "saddle": {"its_unstable_mode_moves_most": "H", "hydrogen": [{"nearest_O_Å": 1.686, "its_metals": "In at 1.77 Å (3 O)", "Bader_charge_e": -0.16}], "atoms_within_3.5_Å_of_the_moving_H_xyz": "H 0.00 0.00 0.00; O -0.73 -1.51 0.14; In 0.66 1.61 -0.29; Zn -1.04 -1.14 -1.69; Zn 1.16 -2.02 -0.13; Zn -1.22 1.29 1.93; O 0.10 2.73 1.39; Zn -1.00 -2.18 1.97; O -2.67 1.48 0.60; O 2.92 -1.20 -0.13; O 1.07 -2.35 1.85; O 0.63 -2.27 -2.15; O -2.04 -0.50 2.48; O 2.35 0.70 2.23; O 0.10 2.77 -1.86; O -0.78 0.03 -3.26; O 2.75 2.00 -0.26; Zn 1.43 -0.84 3.06", "imaginary_wavenumber_cm⁻¹": 176}, "end": {"hydrogen_is": "a hydroxyl", "hydrogen": [{"nearest_O_Å": 0.975, "next_O_Å": 2.43, "between_those_O_Å": 2.76, "nearest_O's_metals": "Zn at 1.98 Å (4 O), Zn at 2.09 Å (5 O), Zn at 2.16 Å (4 O)", "Bader_charge_e": 0.5}], "trapped_electrons": {"of_the_highest_filled_level": "In with 3 O has 28% (and gains 0.93 e)"}}, "end_over_the_start_eV": {"r²SCAN": -0.09, "HSE06": -0.16, "DD-PBE0": -0.14, "HISS": -0.05, "HSE06, relaxed": -0.17}, "barrier_eV": {"r²SCAN": 0.87, "HSE06": 0.88, "DD-PBE0": 0.9, "HISS": 0.95, "HSE06, relaxed": 0.87}, "barrier's_range_across_methods": {"eV": 0.08, "percent_of_their_mean": 9}, "zero-point_change_eV": -0.03, "rates": {"100 °C": {"prefactor_THz": 13.0, "log10_of_the_rate_per_second": {"r²SCAN": 1.4, "HSE06": 1.3, "DD-PBE0": 1.0, "HISS": 0.3, "HSE06, relaxed": 1.3}, "range_in_decades": 1.0, "H's_rate_over_D's": 1.2}, "250 °C": {"prefactor_THz": 12.0, "log10_of_the_rate_per_second": {"r²SCAN": 4.7, "HSE06": 4.6, "DD-PBE0": 4.4, "HISS": 4.0, "HSE06, relaxed": 4.7}, "range_in_decades": 0.7, "H's_rate_over_D's": 1.2}, "400 °C": {"prefactor_THz": 11.0, "log10_of_the_rate_per_second": {"r²SCAN": 6.5, "HSE06": 6.5, "DD-PBE0": 6.3, "HISS": 6.0, "HSE06, relaxed": 6.5}, "range_in_decades": 0.6, "H's_rate_over_D's": 1.1}}}, {"hop": "H moves among the metals", "saddles_on_the_way": 1, "at_the_highest": "a rearrangement on the way", "H_moves_Å": [2.65], "film's_change": {"furthest_move": "O by 1.77 Å", "move_over_0.5_Å": "2 O", "bonds_broken": "1 Zn–O", "bonds_made": "1 Zn–O"}, "saddle": {"its_unstable_mode_moves_most": "O", "hydrogen": [{"nearest_O_Å": 2.686, "its_metals": "In at 1.80 Å (4 O)", "Bader_charge_e": -0.42}], "moving_O's_metals": "Ga at 1.79 Å (4 O), In at 2.07 Å (4 O), Zn at 2.41 Å (4 O)", "atoms_within_3.5_Å_of_the_moving_O_xyz": "O 0.00 0.00 0.00; Ga 0.33 -0.18 -1.75; In 1.80 -0.41 0.95; Zn -0.21 -2.40 0.04; O 0.10 -2.01 -1.87; H 2.48 -1.28 -0.47; O 0.81 -2.23 1.67; O -1.01 0.77 -2.62; O -1.75 -0.60 2.28; O 1.26 0.59 2.72; O -2.80 1.48 -0.17; Ga -2.64 0.82 1.58; Zn -0.02 -1.03 3.17; O 1.79 0.19 -2.81; O -0.22 3.31 -0.43; Zn -2.81 0.34 -1.89", "imaginary_wavenumber_cm⁻¹": 83}, "end": {"hydrogen_is": "H on metal", "hydrogen": [{"nearest_O_Å": 2.558, "its_metals": "Zn at 1.76 Å (3 O), In at 1.87 Å (4 O)", "Bader_charge_e": -0.46}]}, "end_over_the_start_eV": {"r²SCAN": 0.53, "HSE06": 0.6, "DD-PBE0": 0.65, "HISS": 0.77, "HSE06, relaxed": 0.6}, "barrier_eV": {"r²SCAN": 0.91, "HSE06": 0.98, "DD-PBE0": 1.01, "HISS": 1.13, "HSE06, relaxed": 0.97}, "barrier's_range_across_methods": {"eV": 0.22, "percent_of_their_mean": 22}, "zero-point_change_eV": -0.04, "rates": {"100 °C": {"prefactor_THz": 41.0, "log10_of_the_rate_per_second": {"r²SCAN": 1.4, "HSE06": 0.4, "DD-PBE0": -0.1, "HISS": -1.6, "HSE06, relaxed": 0.5}, "range_in_decades": 3.0, "H's_rate_over_D's": 1.0}, "250 °C": {"prefactor_THz": 37.0, "log10_of_the_rate_per_second": {"r²SCAN": 4.8, "HSE06": 4.2, "DD-PBE0": 3.8, "HISS": 2.7, "HSE06, relaxed": 4.2}, "range_in_decades": 2.1, "H's_rate_over_D's": 1.0}, "400 °C": {"prefactor_THz": 35.0, "log10_of_the_rate_per_second": {"r²SCAN": 6.8, "HSE06": 6.2, "DD-PBE0": 6.0, "HISS": 5.1, "HSE06, relaxed": 6.3}, "range_in_decades": 1.7, "H's_rate_over_D's": 1.0}}}]}], "note_on_the_runs": "A run of rough relaxations has up to four, with the time of all and the steps of the longest.", "run_times": ["rough r²SCAN relaxations of a search, in our DFT code, 10 runs (169 atoms): 151 to 603 s each on 8 vCPUs (AMD EPYC).", "rough r²SCAN bands, with their saddles and descents, in our DFT code, 48 runs (169 atoms): 133 to 5,213 s each on 8 vCPUs (AMD EPYC, Intel Xeon).", "r²SCAN saddle search and single point, in our DFT code, 6 runs (169 atoms): 258 to 357 s each on 8 vCPUs (AMD EPYC).", "single points in HSE06, DD-PBE0, HISS, with the search for lower states, in our DFT code, 10 runs (169 atoms): 37 to 68 s each on one H200.", "HSE06 saddle search and single point, in our DFT code, 5 runs (169 atoms): 25 to 44 s each on one H200.", "r²SCAN relaxation and single point, in our DFT code, 5 runs (169 atoms): 203 to 244 s each on 8 vCPUs (AMD EPYC).", "HSE06 relaxation and single point, in our DFT code, 5 runs (169 atoms): 20 to 34 s each on one H200.", "the whole cell's rough r²SCAN force constants, by finite differences, in our DFT code, 7 runs (169 atoms): 176 to 209 s each on one H200.", "the whole cell's rough r²SCAN force constants, by finite differences, in our DFT code, 2 runs (169 atoms): 188 to 201 s each on one H100.", "single points in r²SCAN, HSE06, DD-PBE0, HISS, with the search for lower states, in our DFT code, 3 runs (169 atoms): 41 to 51 s each on one H100."]}